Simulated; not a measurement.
{"formula": "BaZnAl", "space_group": "P-6m2", "property": "magnetic ground state among collinear orders", "method": {"name": "r²SCAN", "program": "dft", "known_error": "On metals with no moment on V to Ni or in an f shell in our tests, it told rightly whether a magnet has a net moment or is an antiferromagnet in 4 of 7, gave moments to 7 of 18 that have no magnetic order, and made weak magnets' moments several times too large. Its competing phases and elements may have used any of our builds. Put on one zero, their energies agreed within 0.13 meV per atom in nine of ten, but about one magnetic run in fifty ended in another state."}, "notes": ["The moments are spins alone, and a site's is that within a sphere whose radius is about 0.4 of its atom's shortest bond."], "caution": "Some of these results are doubtful; see the notes after them.", "structure": {"cell": {"a": 4.452, "c": 5.237}, "sites": [["Ba", "1a", 0, 0, 0], ["Zn", "1d", "1/3", "2/3", 0.5], ["Al", "1f", "2/3", "1/3", 0.5]], "relaxed_in": "r²SCAN", "starting_structure": "a calculated one from the Alexandria database"}, "values": {"magnetic_order": "ferromagnetic", "kind_of_order_is_decided_in_this_method": false, "net_moment_μB_per_formula_unit": 0.17, "magnetisation_T": 0.022, "site_moments_μB": {"Al": 0.05}, "spin_polarisation_at_fermi_level_percent": -38, "list_of_orders": [{"order": "parallel spins", "energy_meV_per_magnetic_atom": 0}, {"order": "no moments", "energy_meV_per_magnetic_atom": 3.2}]}, "ground_state": {"method": "r²SCAN", "program": "dft", "energy_above_hull_meV_per_atom": 74}, "notes_on_the_results": {"notes": ["By their coarse meshes of k-points, the list's energies can be several meV off.", "The polarisation is averaged over about 0.1 eV, and is negative since it favours the minority spin.", "Another structure of this formula, one from Alexandria in space group Cmcm, lies 44 meV per atom below the crystal.", "The magnetic order is undecided, since no order with opposed spins was tried. The values are for parallel spins. DFT often gives a metal weak moments that the real one lacks, so this one's may not be real.", "This is the lowest state found from two collinear starts. The list's distances and energies, per Ba or Al atom, are from rougher runs with fewer k-points, on the structure relaxed from parallel spins. With the two compared states relaxed and with the full k-points, the best other state lies 3.3 meV per Ba or Al atom higher."]}}